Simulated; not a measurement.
{"formula": "V7Al", "space_group": "R-3m", "property": "magnetic moments under pressure", "method": {"name": "r²SCAN, from cells of slightly less and more volume with the shape and atoms relaxed, at 0 K", "program": "dft", "known_error": "In our tests of r²SCAN on three strongly magnetic metals, the net moment's fall with pressure was within 12% of the measured one in two of them, but three times too small in YFe₂, and in 29 crystals whose d ln m/d ln V was 1 or more, another meta-GGA found no magnetic order in half, and typically differed by a factor of two in the rest."}, "caution": "The crystal's structure or ground state is in some doubt; see the notes after the results.", "values": {"log_moment_slope_with_log_volume": 16.5, "hydrostatic_bulk_modulus_GPa": 128}, "structure": {"cell": {"a": 8.53, "c": 10.389}, "sites": [["V", "6c", 0, 0, 0.1212], ["V", "18h", 0.1638, 0.8362, 0.9581], ["V", "18h", 0.1638, 0.8362, 0.206], ["Al", "6c", 0, 0, 0.3724]], "relaxed_in": "r²SCAN", "starting_structure": "a calculated one from the Alexandria database"}, "ground_state": {"method": "r²SCAN", "program": "dft", "energy_above_hull_meV_per_atom": 58, "magnetic_order": "ferrimagnetic", "kind_of_order_is_decided_in_this_method": false}, "notes_on_the_results": {"notes": ["With 2% less and more volume (steps of 0.02 in ln V), and the shape and atoms relaxed, in the same magnetic order, the pressure changes by +2.74 and −2.36 GPa, which is a bulk modulus of 128 GPa. Each 1% of volume changes a by 0.30% and c by 0.41%.", "The integral of the spin density's size, which is 0.58 μB per atom, changes by −35.22% when squeezed and by +30.67% when stretched, so d ln m/d ln V is 16.47. The net moment changes by −0.172 and +0.161 μB per formula unit.", "The remaining notes are on the crystal's structure and ground state.", "Another structure of this formula, one built by analogy with a form of Mg₇Al, in space group Cmmm, lies 35 meV per atom below the crystal.", "The magnetic order is undecided, since the lowest states are too close to rank with confidence. DFT often gives a metal weak moments that the real one lacks, so this one's may not be real."]}, "run_times": {"this_property": ["r²SCAN relaxation in a fixed cell, 9 runs (16 atoms, 500 k-points, spin-polarised): from 41 s to 2.9 min (both of those: 4 steps) on 16 vCPUs, summing to 12 min."]}}